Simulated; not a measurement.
{"formula": "CrVMo2O6", "space_group": "R3", "property": "band gap and magnetic moments under pressure", "method": {"name": "r²SCAN+U (U = 1 eV on Cr, 1 eV on V and 2.7 eV on Mo), from cells of slightly less and more volume with the shape and atoms relaxed, at 0 K", "program": "our DFT code", "known_error": "In our tests of r²SCAN on nine mostly stiff crystals without moments, the gap's dE/d ln V was on average 1.0 eV from the measured one and its dE/dP 7 meV per GPa, though a soft crystal's error per GPa can be many times that, and those tests say nothing of a magnet's slopes."}, "notes": ["The remaining notes are on the crystal's structure and ground state.", "In r²SCAN+U, our DFT code puts Mo₂O₃, of which our lists have no measured sample, 0.2 eV per Mo below a mixture of Mo and MoO₂, with the metal at its fitted energy. VASP, whose U acts on other orbitals, puts it 0.1 eV above. So the energy of a reaction in which trivalent Mo changes its valence is unsure by a few tenths of an eV per Mo, which can bear on the energy above the hull.", "The gap in r²SCAN+U may be too narrow, but a U on Mo or W can also open a gap in a crystal that is really a metal.", "r²SCAN+U can choose the wrong magnetic order, or give one to a crystal that really has none."], "caution": "Some of these results are doubtful; see the notes after them.", "structure": {"cell": {"a": 5.167, "c": 14.234}, "sites": [["Cr", "3a", 0, 0, 0], ["V", "3a", 0, 0, 0.4971], ["Mo", "3a", 0, 0, 0.1941], ["Mo", "3a", 0, 0, 0.6923], ["O", "9b", 0.0112, 0.3705, 0.2615], ["O", "9b", 0.0219, 0.7051, 0.0935]], "relaxed_in": "r²SCAN+U (U = 1 eV on Cr, 1 eV on V and 2.7 eV on Mo)", "starting_structure": "a calculated one from the Alexandria database"}, "values": {"gap_slope_with_pressure_meV_per_GPa": 0.2, "gap_slope_with_log_volume_eV": -0.04, "least_direct_gap_slope_with_log_volume_eV": 0.01, "log_moment_slope_with_log_volume": 0.36, "hydrostatic_bulk_modulus_GPa": 209}, "ground_state": {"method": "r²SCAN+U", "program": "our DFT code", "energy_above_hull_meV_per_atom": 29, "band_gap_eV": 1.49, "magnetic_order": "antiferromagnetic", "kind_of_order_is_decided_in_this_method": false}, "notes_on_the_results": {"notes": ["With 2% less and more volume (steps of 0.02 in ln V), and the shape and atoms relaxed, in the same magnetic order, the pressure changes by +4.36 and −4.01 GPa, which is a bulk modulus of 209 GPa. Each 1% of volume changes a by 0.34% and c by 0.33%.", "The r²SCAN+U gap changes by +1 meV when squeezed and by 0 meV when stretched, so dE/d ln V is −0.04 eV and dE/dP is 0.2 meV per GPa.", "The least direct gap changes by 0 meV when squeezed and by 0 meV when stretched, so its dE/d ln V is 0.01 eV and its dE/dP is 0.0 meV per GPa.", "The integral of the spin density's size, which is 1.05 μB per atom, changes by −0.73% when squeezed and by +0.70% when stretched, so d ln m/d ln V is 0.36.", "A slope of under 1 eV in the volume is within the method's error, so even its sign is unsure.", "The remaining notes are on the crystal's structure and ground state.", "The magnetic order is undecided, since the lowest states are too close to rank with confidence."]}, "run_times": {"this_property": ["Our DFT code, r²SCAN+U relaxation in a fixed cell, 5 runs (20 atoms, 196 k-points, spin-polarised): from 27 s (2 steps) to 51 s (5 steps) on 16 vCPUs (AMD EPYC), summing to 3.2 min.", "Our DFT code, r²SCAN+U single point with band energies, 3 runs (20 atoms, 196 k-points, bands at 31 k-points, spin-polarised): 22 to 36 s each on 16 vCPUs (AMD EPYC), summing to 81 s.", "Together these used 73 vCPU-minutes."]}}